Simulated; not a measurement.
{"formula": "AgZnPO4", "space_group": "P2_1", "property": "point defect", "of": {"defect": "O vacancy", "site": ["O", "2a", 0.2301, 0.1745, 0.6821]}, "method": {"name": "r²SCAN supercell at one k-point, searched from several starting structures in PBEsol, corrected for its size, and set against HSE06's band edges", "program": "VASP 6.6.1, with our DFT code for the band edges and the permittivity, and pydefect 0.10.1 for the correction", "known_error": "Seven anion vacancies' levels were 0.6 eV from measured ones on average; formation energies were 0.5 eV off for Schottky and Frenkel pairs, nearly all in halides, and a like calculation of neutral oxygen vacancies was 0.8 eV off."}, "notes": ["Charges from +2 to 0 were calculated, in a supercell of 56 atoms whose images lie 9.7 Å apart. There, at one mean-value k-point, away from Γ, VASP relaxed seven defect structures with PBEsol, and then, with r²SCAN, the best at each charge that the defect held. A relaxation stops, often at its first step in the second functional, once it is predicted to gain under 4 meV more in the first or 8 meV in the second, and that gain is counted. One that runs out of steps may have up to 50 meV left. The size correction (after Kumagai and Oba) uses a static permittivity of 8.0 to 8.6 by axis. Of three sites it is on the one that is lowest at a charge of +2, by 0.51 and 0.73 eV in PBEsol. Its other charges were started only there, and on another site its levels may differ. Of the eight sites that O has, only three were calculated.", "The remaining notes are on the crystal's structure and ground state.", "r²SCAN puts Cu's and Ag's filled d levels too high, so such a compound's gap is typically 0.8 to 1.5 eV too narrow, and can close."], "caution": "Some of these results are doubtful; see the notes after them.", "values": {"host_band_gap_eV": 3.89, "stable_charges": [2, 0], "further_charges_may_be_stable": true, "transition_levels": [{"charges": "+2/0", "above_valence_band_eV": 1.49, "below_conduction_band_eV": 2.41}], "formation_energy_with_fermi_level_at_valence_band_top_eV": {"+2": 0.23, "+1": 1.89, "0": 3.2}, "formation_energy_with_fermi_level_in_mid_gap_eV": 3.2, "growth_for_these_energies": {"chemical_potentials_from_elements_at_0_K_eV": {"O": -1.04}, "in_equilibrium_with": ["elemental Ag", "solid Ag₃PO₄ (structure by analogy)", "solid Zn₃(PO₄)₂ from the Materials Project", "solid Zn₂P₂O₇ from the Materials Project"]}, "capture_of_a_carrier": {"charge_before": 2, "captures": "electron", "zero_phonon_line_eV": 2.23, "relaxation_energy_eV": 1.26, "mean_phonon_energy_meV": 48, "huang_rhys_factor": null, "classical_barrier_to_nonradiative_capture_eV": 0.19, "emission_peak_if_radiative_eV": 0.98, "emission_width_at_300_K_eV": 0.68}}, "structure": {"cell": {"a": 5.009, "b": 8.322, "c": 8.889, "beta": 90.42}, "sites": [["Ag", "2a", 0.0392, 0, -0.0018], ["Ag", "2a", 0.459, 0.0055, 0.5073], ["Zn", "2a", 0.0555, 0.6927, 0.6689], ["Zn", "2a", 0.4785, 0.6879, 0.171], ["P", "2a", 0.0211, 0.3098, 0.6652], ["P", "2a", 0.4368, 0.2979, 0.1655], ["O", "2a", 0.1574, 0.7789, 0.474], ["O", "2a", 0.1641, 0.8195, 0.1967], ["O", "2a", 0.1734, 0.4703, 0.6519], ["O", "2a", 0.2301, 0.1745, 0.6821], ["O", "2a", 0.2565, 0.798, 0.8266], ["O", "2a", 0.3243, 0.2101, 0.3039], ["O", "2a", 0.3289, 0.4717, 0.163], ["O", "2a", 0.3403, 0.2139, 0.0199]], "relaxed_in": "r²SCAN", "starting_structure": "a calculated one from the Alexandria database"}, "ground_state": {"method": "r²SCAN", "program": "our DFT code", "energy_above_hull_meV_per_atom": 9, "magnetic_order": "none"}, "notes_on_the_results": {"notes": ["Aligned by the mean electrostatic potential, HSE06's valence-band top lies 0.95 eV below r²SCAN's, and its conduction-band bottom 0.48 eV above r²SCAN's, whose gap is 2.46 eV with the supercell's settings. Unless it is said below, a deep level stays put while those edges move, so its depth changes by that edge's shift.", "The level (+2/0) takes more than one electron at once (negative U), and there the charge +1 lies 0.17 eV higher.", "At a charge of +2, one P atom nearby moves 1.0 Å away from the site, and then has 3 O at 1.49 Å. At a charge of 0, its nearest P (at first 1.54 Å away) moves about 0.25 Å inwards.", "By these energies the crystal can't form from O₂ at 1000 K and 1 bar (−1.10 eV for O), so the growth that needs the least of that gas is taken, whether or not it is the best.", "At a charge of +2 the defect can capture an electron from the conduction-band bottom, which frees 2.23 eV. The atoms then move, by 8.1 amu^½ Å in mass-weighted distance, and give 1.26 eV to phonons, so the emission peaks at 0.98 eV. Of that relaxation, 0.26 eV is the correction for the cell's size, mostly for the ions' polarisation beyond it. The motion and its forces are only those within the cell. By the forces that set off that motion, the phonons' mean energy is 48 meV, and so the Huang–Rhys factor is 26. That makes the band 0.58 eV wide at half its height in the cold, and 0.68 eV at 300 K. The two states' parabolas cross 0.19 eV up, which is the classical barrier to capture without light. Any error in HSE06's gap passes into these energies. This capture is at the level (+2/+1), 1.66 eV above the valence-band top and 2.23 eV below the conduction-band bottom. That isn't among the levels above, since the state at a charge of +1 misses being stable by 0.17 eV where it comes nearest. In that state, with one unpaired electron and 62% of the atoms' spin on one Ag, one P and one O, its nearest P (at first 1.54 Å away) moves about 0.7 Å outwards. Stiff modes rule the phonons' mean energy, and far softer ones the atoms' motion, so that Huang–Rhys factor can't be trusted. In our tests in GaN, this method's emission peaks were 0.15 to 0.9 eV too low.", "No run was made at a negative charge, since the search stops where PBEsol shows no level of the defect's own for more electrons, so such a state isn't ruled out.", "Only the nearest neighbours are listed, so longer bonds may be left out. HSE06 often makes so wide a gap too narrow, by a few tenths of an eV or, in the widest, by over 2 eV, so levels may lie further from one edge or both than is given, and one just inside the true gap may be missed. The edges' error also passes into the formation energies of charged states, and of those with a shallow or localised carrier.", "The remaining notes are on the crystal's structure and ground state.", "The crystal lies 9 meV per atom above another structure of this formula, a measured one (COD 2228075) in space group P2_1/c."]}, "run_times": {"this_property": ["Our DFT code, r²SCAN single point (28 atoms, 24 k-points): 37 s on 4 vCPUs (Intel Xeon).", "Our DFT code, HSE06 single point with band energies (28 atoms, 45 k-points, bands at 4 k-points): 10 min on 16 vCPUs (Intel Xeon).", "Our DFT code, r²SCAN single point with band energies (28 atoms, 54 k-points, bands at 4 k-points): 16 s on 16 vCPUs (Intel Xeon).", "Our DFT code, r²SCAN DFPT Γ-point phonons, permittivity and Born charges with their ground state (28 atoms, 54 k-points, further k-points of its own for the field's response): 5.4 min on 16 vCPUs (Intel Xeon).", "pydefect, finite-size charge corrections, 10 runs: 1 to 3 s each on 4 vCPUs (AMD EPYC), summing to 19 s.", "Its runs, timed or not, include those on the perfect crystal, and any on an element, but not those behind its hull of competing phases."]}}